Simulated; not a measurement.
{"formula": "MgTiAuIn", "space_group": "P4mm", "property": "relaxed structure and formation energy", "method": {"name": "r²SCAN", "program": "our DFT code", "known_error": "On alloys and other crystals with few anions or none in our tests, it missed measured formation enthalpies by 0.05 eV per atom and volumes by 1.5% on average. Its competing phases and elements may have used any of our builds. Put on one zero, their energies agreed within 0.13 meV per atom in nine of ten, but about one magnetic run in fifty ended in another state."}, "notes": ["A learned potential took the relaxation's first steps, and DFT finished it. No distortion of lower symmetry was looked for, except any that an order of spins or orbitals brings, so the crystal may be unstable against one.", "The values with spin–orbit coupling rest on a further run, with no atom moved and the spins started along c. All the others leave it out. In our tests on six compounds, our DFT code and VASP differed by 0.01 eV per atom on average in the coupling's effect on the formation energy.", "The hull is built from a list of measured and predicted phases of these elements, in the same method. Most of those were relaxed by a learned potential and then loosely by DFT, which in a few left the potential's cell as it was.", "In our tests the cohesive energies of 22 transition metals missed by 0.4 eV per atom on average, and a compound carries its elements' errors in proportion.", "The states at the Fermi level are averaged over about 0.1 eV.", "Our list of phases has no other structure of this formula, so none was compared.", "r²SCAN can give a metal moments that are too large, or that the real one lacks, and can choose the wrong order."], "caution": "Some of these results are doubtful; see the notes after them.", "values": {"formation_energy_eV_per_atom": -0.363, "energy_above_hull_meV_per_atom": 73, "cohesive_energy_eV_per_atom": 3.42, "band_gap_eV": 0.0, "states_at_fermi_level_per_eV_per_atom": 0.37, "unenhanced_sommerfeld_coefficient_mJ_per_K2_per_mol_of_atoms": 0.87, "density_g_per_cm3": 8.36, "volume_Å3_per_atom": 19.06, "magnetic_order": "antiferromagnetic", "kind_of_order_is_decided_in_this_method": false, "net_moment_μB_per_formula_unit": 0.0, "formation_energy_with_spin_orbit_eV_per_atom": -0.378, "band_gap_with_spin_orbit_eV": 0.0, "states_at_fermi_level_with_spin_orbit_per_eV_per_atom": 0.37, "dimensions_of_bonding": 3, "is_polar": true, "nearest_neighbours_Å": {"Ti–Au": 2.79, "Mg–Au": 2.81, "Ti–In": 3.03}, "neighbours": {"Mg": "4 Au at 2.81 Å, 4 Mg at 3.15 Å and 4 In at 3.16 Å", "Ti": "4 Au at 2.79 Å, 4 In at 3.03 Å and 4 Ti at 3.15 Å", "Au": "4 Ti at 2.79 Å, 4 Mg at 2.81 Å and 4 Au at 3.15 Å [distorted cuboctahedron]", "In": "4 Ti at 3.03 Å, 4 In at 3.15 Å and 4 Mg at 3.16 Å [cuboctahedron]"}, "shortest_distances_of_other_pairs_Å": {"Mg–Ti": 3.39, "Au–In": 3.73}, "lowest_mixture_of_other_formulas": [{"formula": "MgAu", "space_group": "Pm-3m", "share_of_atoms": 0.5, "formation_energy_eV_per_atom": -0.61, "structure_is_from": "the Materials Project"}, {"formula": "TiIn", "space_group": "P4/mmm", "share_of_atoms": 0.5, "formation_energy_eV_per_atom": -0.263, "structure_is_from": "the Materials Project"}], "energy_above_that_mixture_meV_per_atom": 73}, "structure": {"cell": {"a": 3.15, "c": 7.683}, "sites": [["Mg", "1a", 0, 0, 0], ["Ti", "1a", 0, 0, 0.441], ["Au", "1b", 0.5, 0.5, 0.2224], ["In", "1b", 0.5, 0.5, 0.708]], "relaxed_in": "r²SCAN", "before_relaxation": {"source": "a calculated one from the Alexandria database", "space_group": "P4mm", "cell": {"a": 3.17, "c": 7.681}, "sites": [["Mg", "1a", 0, 0, 0], ["Ti", "1a", 0, 0, 0.4449], ["Au", "1b", 0.5, 0.5, 0.2241], ["In", "1b", 0.5, 0.5, 0.7032]]}}, "notes_on_the_results": {"notes": ["The formation energy is relative to hcp Mg, ω-Ti (lower in r²SCAN than its usual form), fcc Au and tetragonal In.", "The magnetic order is undecided, since the lowest states are too close to rank with confidence.", "In its magnetic order, a distortion shifts atoms by up to 0.08 Å, which is averaged out in the structure that is given."]}, "run_times": {"relaxation_and_ground_state": ["The learned potential PET-MAD, first guess at the structure, which DFT may not use (4 atoms): 19 s on 4 vCPUs (Intel Xeon).", "Our DFT code, r²SCAN single point, 10 runs: from 8 s (4 atoms, 384 k-points, light settings) to 41 s (8 atoms, 256 k-points, spin-polarised, light settings) on 4 vCPUs (Intel Xeon), summing to 3.6 min.", "Our DFT code, r²SCAN single point, 5 runs (spin-polarised): from 13 s (16 atoms, 96 k-points, light settings) to 77 s (16 atoms, 768 k-points) on 16 vCPUs, summing to 2.5 min.", "Our DFT code, r²SCAN relaxation (4 atoms, 486 k-points, spin-polarised, 6 steps): 46 s on 4 vCPUs (Intel Xeon).", "Our DFT code, r²SCAN relaxation, 4 runs (spin-polarised): from 27 s (4 atoms, 2,700 k-points, 5 steps) to 51 s (16 atoms, 144 k-points, 6 steps) on 16 vCPUs (AMD EPYC), summing to 2.6 min.", "Our DFT code, r²SCAN single point with band energies (16 atoms, 768 k-points, bands at 167 k-points, spin-polarised): 2.4 min on 16 vCPUs (Intel Xeon).", "Our DFT code, r²SCAN single point with density of states (16 atoms, 72 k-points, 576-point k-mesh for the density of states, spin-polarised): 53 s on 16 vCPUs (AMD EPYC).", "Our DFT code, r²SCAN+SOC single point with density of states (16 atoms, 72 k-points, 576-point k-mesh for the density of states): 56 s on 16 vCPUs (AMD EPYC).", "Together these used 2.8 vCPU-hours."]}}